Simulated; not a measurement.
{"formula": "AuScO2", "space_group": "R-3m", "property": "effective masses", "method": {"name": "r²SCAN without spin–orbit coupling or phonons, as the bare bands' conductivity masses, averaged over each edge's carriers at 300 K", "program": "The DFT code and BoltzTraP2 26.3.1", "known_error": "In our tests against HSE06 with spin–orbit coupling, r²SCAN's mean masses were 8% off for the electrons of 12 semiconductors and 13% off for the holes of nine, which were mostly too light."}, "notes": ["A carrier's mass is the harmonic mean over directions.", "The distance to the next band is the least at one k-point, among the states within 0.1 eV of the edge.", "Spin–orbit coupling on its heavy atoms can change the masses markedly.", "Coordinates of k are in the reciprocal axes of the conventional cell.", "The remaining notes are on the crystal's structure and ground state.", "In our tests on compounds of Rh, Ir, Pd, Pt or Au with oxygen or a halogen, the gap in r²SCAN was typically 30 to 50% narrower than HSE06's, which may itself be too wide.", "With spin–orbit coupling a gap in r²SCAN is usually too narrow, so it needn't be nearer the real one than the gap without."], "caution": "Some of these results are doubtful; see the notes after them.", "values": {"electron_mass_mₑ": 0.64, "electron_masses_by_direction_mₑ": {"in the ab plane": 1.0, "along c": 0.36}, "electron_density_of_states_mass_mₑ": 1.2, "effective_density_of_conduction_states_at_300_K_per_cm3": 3.3e+19, "conduction_bottom_at": "Γ", "distance_to_the_next_conduction_band_eV": 1.18, "hole_mass_mₑ": 0.49, "hole_masses_by_direction_mₑ": {"in the ab plane": 0.36, "along c": 1.7}, "hole_density_of_states_mass_mₑ": 2.3, "effective_density_of_valence_states_at_300_K_per_cm3": 8.9e+19, "valence_top_at": "zone-boundary point k = (0.5, 0, 0.5)", "distance_to_the_next_valence_band_eV": 1.37}, "structure": {"cell": {"a": 3.236, "c": 18.255}, "sites": [["Au", "3a", 0, 0, 0], ["Sc", "3b", 0, 0, 0.5], ["O", "6c", 0, 0, 0.112]], "relaxed_in": "r²SCAN", "starting_structure": "a calculated one from the Open Quantum Materials Database"}, "ground_state": {"method": "r²SCAN", "program": "dft", "energy_above_hull_meV_per_atom": 18, "magnetic_order": "none"}, "notes_on_the_results": {"notes": ["HSE06 puts the conduction bottom at zone-boundary point k = (0.5, 0, 0.5), so the electrons' masses may differ from these.", "With spin–orbit coupling the conduction bottom is at the zone-boundary point k = (0.5, 0, 0.5), so the electrons' masses may differ from these."]}, "run_times": {"this_property": ["r²SCAN single point with band energies, 5 runs (4 atoms, 196 k-points): from 6 s (bands at 132 k-points) to 10 s (bands at 320 k-points) on 4 vCPUs (AMD EPYC), summing to 42 s.", "BoltzTraP2, band interpolation and Boltzmann transport (4 atoms, 2 bands, 627 irreducible k-points): 12 s on 4 vCPUs (Intel Xeon).", "Together these used 3.6 vCPU-minutes."]}}